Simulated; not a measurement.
{"formula": "La2FeRuAs2O2", "space_group": "P-4m2", "property": "band gap", "method": {"name": "HSE06, without phonons or spin–orbit coupling", "program": "dft", "known_error": "In our tests HSE06 left no gap in two magnets that are measured to have one of about 1 eV or more."}, "notes": ["The calculation keeps the crystal's symmetry, so it could miss a gap that needs orbitals or charges to order, or atoms to pair.", "The remaining notes are on the crystal's structure and ground state.", "r²SCAN can give a metal moments that are too large, or that the real one lacks, and can choose the wrong order."], "caution": "The crystal's structure or ground state is in some doubt; see the notes after the results.", "structure": {"cell": {"a": 4.076, "c": 8.727}, "sites": [["La", "2g", 0, 0.5, 0.36], ["Fe", "1a", 0, 0, 0], ["Ru", "1b", 0.5, 0.5, 0], ["As", "2g", 0, 0.5, 0.8492], ["O", "1c", 0.5, 0.5, 0.5], ["O", "1d", 0, 0, 0.5]], "relaxed_in": "r²SCAN", "starting_structure": "a calculated one from the Alexandria database"}, "values": {"band_gap_eV": 0.0}, "ground_state": {"method": "r²SCAN", "program": "dft", "energy_above_hull_meV_per_atom": 40, "band_gap_eV": 0.0, "magnetic_order": "antiferromagnetic"}, "notes_on_the_results": {"notes": ["The bands touch, cross or nearly do, so any gap is under 0.05 eV.", "The band edges aren't followed once the gap has closed, so how far the bands overlap or have crossed is unknown.", "The remaining notes are on the crystal's structure and ground state.", "The ground state's bands, in r²SCAN, touch or overlap only slightly, and that functional can close a real gap."]}, "run_times": {"this_property": ["HSE06 single point with band energies, 3 runs (16 atoms, 75 k-points, spin-polarised): from 1.8 min (bands at 8 k-points) to 2.2 min (bands at 9 k-points) on 16 vCPUs (AMD EPYC), summing to 6.1 min.", "HSE06 single point with band energies (16 atoms, 75 k-points, bands at 8 k-points, spin-polarised): 88 s on 32 vCPUs (AMD EPYC).", "PBEsol+U single point, 2 runs (16 atoms, 9 k-points, spin-polarised): 10 to 11 s each on 4 vCPUs (AMD EPYC).", "PBEsol+U search for the lowest filling of the orbitals (16 atoms, 9 k-points, spin-polarised, light settings): 19 s on 4 vCPUs (AMD EPYC).", "Together these used 2.4 vCPU-hours."]}}